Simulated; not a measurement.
{"step": "H2O* + O* → 2 OH*", "face": "Ru(10-11)", "about": "Part of a network of reactions for the thermal atomic layer deposition of Ru on itself. The slab was cut from the crystal at rev-vdW-DF2's lattice (a = 2.711, c = 4.276 Å), and is 6.5 Å thick, with its lowest 50% of atoms held. In rev-vdW-DF2 its surface energy is 10% above that of the lowest face that was tried, (0001). In rev-vdW-DF2's tests of this slab with Cl, CO and an adatom, a finer k-mesh than the energies' moved an energy of adsorption by up to 0.02 eV (1.0%), a wider cell (where the site was the same) by 0.008 eV (0.4%), and more held layers by 0.09 eV (4.8%), where the percentages are of those energies' mean size.", "method": "Plane-wave PAW DFT in our DFT code. rev-vdW-DF2 made the structures and vibrations, from starts that learned potentials proposed, and r²SCAN+rVV10, optB88-vdW and RPBE are single points on those structures. optB88-vdW is close kin to rev-vdW-DF2, so their agreement shows little, and RPBE has no dispersion, so it binds large fragments too weakly. A star marks what is adsorbed. Each fragment is alone in its cell on a clean face, where a film that grows is crowded and rough. Energies are electronic, with no zero-point energy unless they say so. The slab is Ru56, with its lowest 28 atoms held, in a cell of 0.93 nm² by 22.5 Å, with a dipole correction. Its k-mesh is 2×2 shifted for structures and 3×3 for energies, which are extrapolated from a Gaussian smearing of 0.2 eV. Each energy had a search for lower electronic states. rev-vdW-DF2's also tested for a magnet, and the other methods have spin only where it found one. Wavenumbers are with the slab held still, so by the reduced mass the stretch of a bond to one of its atoms is too low, by up to about half where that atom is much the lighter. Reactants and products are each at their lowest found, and apart, from runs that aren't among those timed here. Atoms count as bonded within 1.22 times the sum of their covalent radii plus 0.1 Å, and hollows of different stacking aren't told apart.", "search": "The learned potential PET-MAD began 18 scans and 40 guesses with the bonds half made, and refined the lowest, which it also tried at 24 other places. Another learned potential climbed from 32 copies of the lowest tops. DFT tried 4 of the lowest paths, and a lower one may exist. Moves between sites and conformers are taken to be faster than the step. One calculator jumped between all these structures, which is the likely cause of any warning on its trajectory's energy.", "known_errors": ["Against 15 barriers of small molecules on Ru, Rh, Ir and NiAl, derived from measurements (three are those of functionals that match molecular beams, one of them RPBE), the mean absolute error was 0.41 eV (46% of the mean size) in rev-vdW-DF2, 0.50 (55%) in r²SCAN+rVV10, 0.35 (39%) in optB88-vdW and 0.16 (18%) in RPBE. On average rev-vdW-DF2 put the 7 from the gas 0.56 eV (77%) too low, the 5 splittings on the surface 0.29 eV (31%) too low and the 3 recombinations 0.28 eV (22%) too high. In rev-vdW-DF2, 29 differences between them of over 0.2 eV (0.87 on average) were 58% off, and 86% had the right sign. So rev-vdW-DF2 missed our pass mark (0.2 eV and 25%, with differences under 50% off and 85% right in sign). RPBE met it. Trends between faces are barely tested. No measured case had a halogen, a precursor or a large ligand, or was on Mo or a silicide.", "A random 162 steps were searched again on PET-MAD alone, about three times as hard and from another seed. In rev-vdW-DF2 its top was over 0.1 eV lower (about 14% of a typical barrier) in 24, and that much higher in 11. Only 10 of the lower ones were converged saddles that lead to the products, and those were at most 0.5 eV lower.", "As a test of the program alone, VASP made r²SCAN+rVV10 single points on the same structures for 1099 steps of smaller fragments without spin. Its barriers differed from our DFT code's by a mean 0.004 eV (0.6% of their mean size), and by at most 0.03."], "outcome": "The top is a saddle that was converged on DFT's forces, with a negative curvature along its mode. DFT relaxations from its two sides gave the structures before and after it. Those could stop at 0.05 eV/Å, so either may be a shelf and no true minimum.", "top_above_the_reactants_eV": {"rev-vdW-DF2": 0.38, "r²SCAN+rVV10": 0.35, "optB88-vdW": 0.35, "RPBE": 0.53, "range": "0.18 eV, 45% of their mean size (0.03 eV without RPBE)"}, "reaction_energy_eV": {"rev-vdW-DF2": -0.23, "r²SCAN+rVV10": -0.36, "optB88-vdW": -0.21, "RPBE": 0.07, "range": "0.43 eV, 198% of their mean size (0.15 eV without RPBE)", "signs": "differ, but only by RPBE's"}, "rates": {"about": "By transition-state theory, at kT/h over the highest in free energy of the top and the two sides, with no tunnelling, diffusion or count of equivalent paths. Where two fragments meet, a constant is per site, and is to be multiplied by both coverages. The adsorbate's atoms vibrate harmonically on a rigid slab, with imaginary modes and those under 50 cm⁻¹ raised to that, which understates the entropy of what is loosely bound.", "°C": [200, 300, 400], "forward": {"rev-vdW-DF2_zero_point_change_to_the_top_eV": -0.04, "rev-vdW-DF2_prefactor_over_the_top_at_300_°C_per_s": "3.7e+11", "log10_rate_constant_per_s": {"rev-vdW-DF2": [8.0, 8.6, 9.0], "r²SCAN+rVV10": [8.3, 8.8, 9.2], "optB88-vdW": [8.3, 8.8, 9.2], "RPBE": [6.4, 7.3, 7.9], "range": [1.9, 1.5, 1.3], "range_without_RPBE": [0.3, 0.2, 0.2]}}, "backward": {"rev-vdW-DF2_zero_point_change_to_the_top_eV": -0.02, "rev-vdW-DF2_prefactor_over_the_top_at_300_°C_per_s": "4.6e+12", "log10_rate_constant_per_s": {"rev-vdW-DF2": [6.4, 7.5, 8.3], "r²SCAN+rVV10": [5.2, 6.5, 7.4], "optB88-vdW": [6.9, 7.9, 8.6], "RPBE": [8.0, 8.8, 9.4], "range": [2.8, 2.3, 2.0], "range_without_RPBE": [1.7, 1.4, 1.2]}}}, "in_rev-vdW-DF2": {"apart": {"H2O*": "O to 1 Ru", "O*": "O to 3 Ru", "OH*": "O to 3 Ru"}, "along_the_path": {"before": {"eV_against_the_top_on_the_structures_mesh": -0.06, "parting_O1–H3_Å": 1.01, "forming_H3–O4_Å": 1.7, "bonded": "O to 1 Ru; O to 2 Ru"}, "top": {"eV_against_the_top_on_the_structures_mesh": 0.0, "parting_O1–H3_Å": 1.05, "forming_H3–O4_Å": 1.48, "bonded": "O to 1 Ru; O to 2 Ru"}, "after": {"eV_against_the_top_on_the_structures_mesh": -0.55, "parting_O1–H3_Å": 1.73, "forming_H3–O4_Å": 0.99, "bonded": "O to 2 Ru (×2)"}}, "at_the_top": {"bonds_to_the_slab_Å": {"O1–Ru(s)": [2.18], "O4–Ru(s)": [1.95, 1.95]}, "own_bonds_Å": {"O1–H2": 0.97, "O1–H3": 1.05}, "bader_charge_e": -0.85, "bader_charges_e": {"O1": -1.15, "H2": 0.58, "H3": 0.63, "O4": -0.91}, "work_function_eV": {"clean": 5.2, "with_it": 4.9}, "d_band_centre_of_the_bonded_atoms_when_clean_eV": -1.38, "largest_move_of_a_slab_atom_Å": 0.13, "wavenumbers_cm-1": "179i 153 196 279 352 376 479 688 946 1374 2312 3629", "structure_Å": "O1 0.00 0.00 1.87; H2 0.64 0.60 2.30; H3 0.26 -1.01 1.89; O4 0.30 -2.39 1.33; Ru(s) -1.20 0.28 0.08; Ru(s) 1.55 -2.51 -0.17; Ru(s) -1.20 -2.54 0.10"}}, "run_times": ["a search for a fragment's poses with the learned potential PET-MAD (59 atoms): 70 s on 16 vCPUs (Intel Xeon).", "a search for a step's saddles with the learned potential PET-MAD (60 atoms): 840 s on 16 vCPUs (AMD EPYC).", "rev-vdW-DF2 search for a saddle and its ends in our DFT code, with the learned potential PET-MAD choosing the steps, 2 runs (60 atoms): 200 to 473 s each on 16 vCPUs (AMD EPYC, Intel Xeon).", "rev-vdW-DF2 relaxation of a slab in our DFT code (56 atoms): 27 s on 16 vCPUs (AMD EPYC).", "rev-vdW-DF2 single point on a slab in our DFT code, with a search for lower electronic states, 3 runs (56 to 60 atoms): 19 to 248 s each on 16 vCPUs (AMD EPYC).", "r²SCAN+rVV10 single point on a slab in our DFT code, with a search for lower electronic states, 2 runs (56 to 60 atoms): 134 to 400 s each on 16 vCPUs (AMD EPYC, Intel Xeon).", "optB88-vdW single point on a slab in our DFT code, with a search for lower electronic states, 2 runs (56 to 60 atoms): 34 to 45 s each on 16 vCPUs (AMD EPYC).", "RPBE single point on a slab in our DFT code, with a search for lower electronic states, 2 runs (56 to 60 atoms): 32 to 65 s each on 16 vCPUs (Intel Xeon).", "searches for saddles and their ends with a learned potential, and not DFT (60 atoms): 12 s on one shared H100.", "rev-vdW-DF2 force constants of an adsorbate by finite differences in our DFT code (60 atoms): 785 s on 16 vCPUs (Intel Xeon)."]}